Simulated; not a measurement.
{"series": "The ions of HfCp₂₋ₙ(NH2)ₙ, in the gas", "what_changes": "the number of Cp ligands that NH2 replaces, n", "about": "These values are gathered from the members' own records, and the series may have further members that aren't given here. A pair of members is compared in the methods that have both. The methods disagree on it if two put it in opposite orders, each by more than any stated margin, and it's otherwise too close to tell if one is within that margin. Signs are counted likewise. A percentage is null where the mean size is within the margin. Agreement between methods doesn't show that they're right.", "quantities": [{"quantity": "the vertical ionisation energy, in eV", "methods_and_checks": ["Single points in PySCF, in a triple-zeta basis with diffuse functions (quadruple zeta for CCSD(T)), on ωB97X-D3(BJ) structures, with a shared spin–orbit shift and, unless the value is vertical, zero-point energy. A member may never have been made. The check that follows covers only the members that are marked as within it. On 24 measured vertical ionisation energies of transition metals' compounds (d⁰ and d¹⁰ halides and oxides, metallocenes and two carbonyls), ωB97M-V is off by a mean of 0.22 eV (2.3%), which passes the limit of 5% that was set beforehand, as do its trends."], "members": [{"member": "HfCp2", "note": "The singlet of HfCp2 lies too close to its triplet to be sure of its spin.", "ωB97M-V": 5.37, "PBE0-D3(BJ)": 5.5, "r²SCAN-D4": 5.61, "B2GP-PLYP-D3(BJ)": 5.45}, {"member": "HfCp(NH2)", "note": "In ωB97M-V, HfCp(NH2) is a mixture of spins (⟨S²⟩ is 0.29, against 0.00 for a pure singlet), and no energy is corrected for that.", "ωB97M-V": 6.29, "PBE0-D3(BJ)": 6.19, "r²SCAN-D4": 6.27, "B2GP-PLYP-D3(BJ)": 6.15, "CCSD(T)": 6.26}, {"member": "Hf(NH2)2", "ωB97M-V": 6.63, "PBE0-D3(BJ)": 6.4, "r²SCAN-D4": 6.26, "B2GP-PLYP-D3(BJ)": 6.5, "CCSD(T)": 6.69}], "agreement": {"margin": 0.05, "all methods": {"on_each_member's_sign": {"agree": 3, "disagree": 0}, "on_each_pair's_order": {"agree": 2, "disagree": 0, "too_close_to_tell": 1}}, "PBE0-D3(BJ) against ωB97M-V": {"on_each_member's_sign": {"agree": 3, "disagree": 0}, "on_each_pair's_order": {"agree": 3, "disagree": 0}, "mean_difference": -0.0667, "mean_absolute_difference_as_percent_of_the_mean_size": 2.5, "mean_absolute_difference_in_changes_between_members_as_percent_of_their_mean_size": 28.6}, "r²SCAN-D4 against ωB97M-V": {"on_each_member's_sign": {"agree": 3, "disagree": 0}, "on_each_pair's_order": {"agree": 2, "disagree": 0, "too_close_to_tell": 1}, "mean_difference": -0.05, "mean_absolute_difference_as_percent_of_the_mean_size": 3.4, "mean_absolute_difference_in_changes_between_members_as_percent_of_their_mean_size": 48.4}, "B2GP-PLYP-D3(BJ) against ωB97M-V": {"on_each_member's_sign": {"agree": 3, "disagree": 0}, "on_each_pair's_order": {"agree": 3, "disagree": 0}, "mean_difference": -0.0633, "mean_absolute_difference_as_percent_of_the_mean_size": 1.9, "mean_absolute_difference_in_changes_between_members_as_percent_of_their_mean_size": 17.5}, "CCSD(T) against ωB97M-V": {"on_each_member's_sign": {"agree": 2, "disagree": 0}, "on_each_pair's_order": {"agree": 1, "disagree": 0}, "mean_difference": 0.015, "mean_absolute_difference_as_percent_of_the_mean_size": 0.7, "mean_absolute_difference_in_changes_between_members_as_percent_of_their_mean_size": 26.5}}}, {"quantity": "the adiabatic ionisation energy, in eV", "methods_and_checks": ["Single points in PySCF, in a triple-zeta basis with diffuse functions (quadruple zeta for CCSD(T)), on ωB97X-D3(BJ) structures, with a shared spin–orbit shift and, unless the value is vertical, zero-point energy. A member may never have been made. Each ion has the lowest form that any start reached. Other isomers weren't searched for, and may lie lower. The check that follows covers only the members that are marked as within it. On 23 measured adiabatic ionisation energies of transition metals' compounds (small oxides, carbonyls, Cp compounds and three monofluorides), ωB97M-V is off by a mean of 0.22 eV (2.9%), which passes the limit of 5% that was set beforehand, as do its trends."], "members": [{"member": "HfCp2", "note": "The singlet of HfCp2 lies too close to its triplet to be sure of its spin.", "ωB97M-V": 5.23, "PBE0-D3(BJ)": 5.31, "r²SCAN-D4": 5.39, "B2GP-PLYP-D3(BJ)": 5.29}, {"member": "HfCp(NH2)", "note": "In ωB97M-V, HfCp(NH2) is a mixture of spins (⟨S²⟩ is 0.29, against 0.00 for a pure singlet), and no energy is corrected for that.", "ωB97M-V": 6.01, "PBE0-D3(BJ)": 5.84, "r²SCAN-D4": 5.84, "B2GP-PLYP-D3(BJ)": 5.89, "CCSD(T)": 6.02}, {"member": "Hf(NH2)2", "ωB97M-V": 6.36, "PBE0-D3(BJ)": 6.1, "r²SCAN-D4": 5.88, "B2GP-PLYP-D3(BJ)": 6.26, "CCSD(T)": 6.47}], "agreement": {"margin": 0.05, "all methods": {"on_each_member's_sign": {"agree": 3, "disagree": 0}, "on_each_pair's_order": {"agree": 2, "disagree": 0, "too_close_to_tell": 1}}, "PBE0-D3(BJ) against ωB97M-V": {"on_each_member's_sign": {"agree": 3, "disagree": 0}, "on_each_pair's_order": {"agree": 3, "disagree": 0}, "mean_difference": -0.117, "mean_absolute_difference_as_percent_of_the_mean_size": 2.9, "mean_absolute_difference_in_changes_between_members_as_percent_of_their_mean_size": 30.1}, "r²SCAN-D4 against ωB97M-V": {"on_each_member's_sign": {"agree": 3, "disagree": 0}, "on_each_pair's_order": {"agree": 2, "disagree": 0, "too_close_to_tell": 1}, "mean_difference": -0.163, "mean_absolute_difference_as_percent_of_the_mean_size": 4.6, "mean_absolute_difference_in_changes_between_members_as_percent_of_their_mean_size": 56.6}, "B2GP-PLYP-D3(BJ) against ωB97M-V": {"on_each_member's_sign": {"agree": 3, "disagree": 0}, "on_each_pair's_order": {"agree": 3, "disagree": 0}, "mean_difference": -0.0533, "mean_absolute_difference_as_percent_of_the_mean_size": 1.6, "mean_absolute_difference_in_changes_between_members_as_percent_of_their_mean_size": 15.9}, "CCSD(T) against ωB97M-V": {"on_each_member's_sign": {"agree": 2, "disagree": 0}, "on_each_pair's_order": {"agree": 1, "disagree": 0}, "mean_difference": 0.06, "mean_absolute_difference_as_percent_of_the_mean_size": 1.0, "mean_absolute_difference_in_changes_between_members_as_percent_of_their_mean_size": 28.6}}}, {"quantity": "the adiabatic electron affinity, in eV", "methods_and_checks": ["Single points in PySCF, in a triple-zeta basis with diffuse functions (quadruple zeta for CCSD(T)), on ωB97X-D3(BJ) structures, with a shared spin–orbit shift and, unless the value is vertical, zero-point energy. A member may never have been made. Each ion has the lowest form that any start reached. Other isomers weren't searched for, and may lie lower. The check that follows covers only the members that are marked as within it. On 36 measured adiabatic electron affinities of transition metals' compounds (mostly oxides and carbonyls, with only two halides), ωB97M-V is off by a mean of 0.20 eV (9.8%), which passes the limit of 12% that was set beforehand, as do its trends."], "members": [{"member": "HfCp2", "note": "HfCp2⁻ holds its electron so weakly that more diffuse functions might bind it markedly more. The singlet of HfCp2 lies too close to its triplet to be sure of its spin.", "ωB97M-V": 0.09, "PBE0-D3(BJ)": 0.3, "r²SCAN-D4": 0.37, "B2GP-PLYP-D3(BJ)": 0.19}, {"member": "HfCp(NH2)", "note": "In ωB97M-V, HfCp(NH2) is a mixture of spins (⟨S²⟩ is 0.29, against 0.00 for a pure singlet), and no energy is corrected for that. In the reference determinant of B2GP-PLYP-D3(BJ), HfCp(NH2)⁻ is a mixture of spins (⟨S²⟩ is 1.03, against 0.75 for a pure doublet), which makes B2GP-PLYP-D3(BJ) less sure.", "ωB97M-V": 0.21, "PBE0-D3(BJ)": 0.3, "r²SCAN-D4": 0.35, "B2GP-PLYP-D3(BJ)": 0.27, "CCSD(T)": 0.42}, {"member": "Hf(NH2)2", "note": "Hf(NH2)2⁻ holds its electron so weakly that more diffuse functions might bind it markedly more.", "ωB97M-V": 0.05, "PBE0-D3(BJ)": 0.21, "r²SCAN-D4": 0.43, "B2GP-PLYP-D3(BJ)": 0.08, "CCSD(T)": 0.11}], "agreement": {"margin": 0.05, "all methods": {"on_each_member's_sign": {"agree": 2, "disagree": 0, "too_close_to_tell": 1}, "on_each_pair's_order": {"agree": 0, "disagree": 2, "too_close_to_tell": 1}}, "PBE0-D3(BJ) against ωB97M-V": {"on_each_member's_sign": {"agree": 2, "disagree": 0, "too_close_to_tell": 1}, "on_each_pair's_order": {"agree": 1, "disagree": 0, "too_close_to_tell": 2}, "mean_difference": 0.153, "mean_absolute_difference_as_percent_of_the_mean_size": 131.4, "mean_absolute_difference_in_changes_between_members_as_percent_of_their_mean_size": 75.0}, "r²SCAN-D4 against ωB97M-V": {"on_each_member's_sign": {"agree": 2, "disagree": 0, "too_close_to_tell": 1}, "on_each_pair's_order": {"agree": 0, "disagree": 1, "too_close_to_tell": 2}, "mean_difference": 0.267, "mean_absolute_difference_as_percent_of_the_mean_size": 228.6, "mean_absolute_difference_in_changes_between_members_as_percent_of_their_mean_size": 150.0}, "B2GP-PLYP-D3(BJ) against ωB97M-V": {"on_each_member's_sign": {"agree": 2, "disagree": 0, "too_close_to_tell": 1}, "on_each_pair's_order": {"agree": 2, "disagree": 0, "too_close_to_tell": 1}, "mean_difference": 0.0633, "mean_absolute_difference_as_percent_of_the_mean_size": 54.3, "mean_absolute_difference_in_changes_between_members_as_percent_of_their_mean_size": 43.8}, "CCSD(T) against ωB97M-V": {"on_each_member's_sign": {"agree": 1, "disagree": 0, "too_close_to_tell": 1}, "on_each_pair's_order": {"agree": 1, "disagree": 0}, "mean_difference": 0.135, "mean_absolute_difference_as_percent_of_the_mean_size": 103.8, "mean_absolute_difference_in_changes_between_members_as_percent_of_their_mean_size": 93.8}}}, {"quantity": "the peak of the total cross section for ionisation by electrons, in Å²", "methods_and_checks": ["The binary-encounter-Bethe (BEB) model, on PySCF's Hartree–Fock orbitals with its threshold moved to DFT's ionisation energy, or on G₀W₀'s levels from ωB97X-D3(BJ). Both have core potentials beyond Ne. On 1 measured peak cross section of a transition metal's compound, BEB on Hartree–Fock's levels is off by 0.30 Å² (2.0%), but that is too few to judge."], "members": [{"member": "HfCp2", "note": "The singlet of HfCp2 lies too close to its triplet to be sure of its spin.", "BEB on Hartree–Fock's levels": 27.5, "BEB on G₀W₀'s levels": 31.4}, {"member": "HfCp(NH2)", "note": "In ωB97M-V, HfCp(NH2) is a mixture of spins (⟨S²⟩ is 0.29, against 0.00 for a pure singlet), and no energy is corrected for that.", "BEB on Hartree–Fock's levels": 19.2, "BEB on G₀W₀'s levels": 21.5}, {"member": "Hf(NH2)2", "BEB on Hartree–Fock's levels": 10.8, "BEB on G₀W₀'s levels": 12.1}], "agreement": {"BEB on G₀W₀'s levels against BEB on Hartree–Fock's levels": {"on_each_member's_sign": {"agree": 3, "disagree": 0}, "on_each_pair's_order": {"agree": 3, "disagree": 0}, "mean_difference": 2.5, "mean_absolute_difference_as_percent_of_the_mean_size": 13.0, "mean_absolute_difference_in_changes_between_members_as_percent_of_their_mean_size": 15.6}}}, {"quantity": "the mean static electronic polarisability, in Å³", "methods_and_checks": ["ωB97M-V without its VV10 term, in PySCF, with all electrons in x2c-TZVPPall and diffuse functions. The polarisability is the electronic part alone, from the dipole in small static fields. The check that follows covers only the members that are marked as within it. On 16 measured polarisabilities (of hydrides, halides, three metallocenes and OsO4), ωB97M-V is off by a mean of 0.31 Å³ (3.6%), which passes the limit of 6% that was set beforehand, as do its trends."], "members": [{"member": "HfCp2", "note": "The singlet of HfCp2 lies too close to its triplet to be sure of its spin.", "ωB97M-V": 23.3}, {"member": "HfCp(NH2)", "note": "In ωB97M-V, HfCp(NH2) is a mixture of spins (⟨S²⟩ is 0.29, against 0.00 for a pure singlet), and no energy is corrected for that.", "ωB97M-V": 18.3}, {"member": "Hf(NH2)2", "ωB97M-V": 14.6}]}]}